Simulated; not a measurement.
{"formula": "SrCrF6", "space_group": "R-3", "property": "band gap and magnetic moments under pressure", "method": {"name": "r²SCAN+U (U = 1 eV on Cr), from cells of slightly less and more volume with the shape and atoms relaxed, at 0 K", "program": "dft", "known_error": "In our tests of r²SCAN on nine mostly stiff crystals without moments, the gap's dE/d ln V was on average 1.0 eV from the measured one and its dE/dP 7 meV per GPa, though a soft crystal's error per GPa can be many times that, and those tests say nothing of a magnet's slopes."}, "notes": ["The remaining notes are on the crystal's structure and ground state.", "In our tests on five chlorides and bromides, the gap in r²SCAN with a U was up to 1.5 eV too narrow. We have tested no fluoride, whose gap may be several eV too narrow.", "r²SCAN+U can choose the wrong magnetic order, or give one to a crystal that really has none."], "caution": "Some of these results are doubtful; see the notes after them.", "structure": {"cell": {"a": 5.292, "c": 14.748}, "sites": [["Sr", "3a", 0, 0, 0], ["Cr", "3b", 0, 0, 0.5], ["F", "18f", 0.0227, 0.291, 0.4278]], "relaxed_in": "r²SCAN+U (U = 1 eV on Cr)", "starting_structure": "a calculated one from the Open Quantum Materials Database"}, "values": {"gap_slope_with_pressure_meV_per_GPa": -47.1, "gap_slope_with_log_volume_eV": 0.59, "least_direct_gap_slope_with_log_volume_eV": 0.31, "log_moment_slope_with_log_volume": 0.01, "hydrostatic_bulk_modulus_GPa": 12.6}, "ground_state": {"method": "r²SCAN+U", "program": "dft", "energy_above_hull_meV_per_atom": 31, "band_gap_eV": 1.12, "magnetic_order": "ferromagnetic", "kind_of_order_is_decided_in_this_method": false}, "notes_on_the_results": {"notes": ["With 2% less and more volume (steps of 0.02 in ln V), and the shape and atoms relaxed, in the same magnetic order, the pressure changes by +0.29 and −0.22 GPa, which is a bulk modulus of 12.6 GPa. Each 1% of volume changes a by 0.45% and c by 0.10%.", "The r²SCAN+U gap changes by −12 meV when squeezed and by +11 meV when stretched, so dE/d ln V is 0.59 eV and dE/dP is −47.1 meV per GPa.", "The least direct gap changes by −6 meV when squeezed and by +6 meV when stretched, so its dE/d ln V is 0.31 eV and its dE/dP is −24.3 meV per GPa.", "The integral of the spin density's size, which is 0.27 μB per atom, changes by −0.02% when squeezed and by +0.02% when stretched, so d ln m/d ln V is 0.01. The net moment doesn't change.", "A slope of under 1 eV in the volume is within the method's error, so even its sign is unsure.", "The remaining notes are on the crystal's structure and ground state.", "The crystal's relaxation began in space group P-1 with 8 atoms in the primitive cell, and ended within 0.03 Å of the higher symmetry of space group R-3.", "The crystal lies 31 meV per atom above another structure of this formula, one from the Materials Project in space group C2/m.", "The magnetic order is undecided, since the lowest states are too close to rank with confidence.", "The gap depends on the order: in r²SCAN+U and on the same k-points, another state, with opposed spins and no net moment, has a gap that is 0.09 eV wider."]}, "run_times": {"this_property": ["r²SCAN+U relaxation in a fixed cell, 11 runs (8 atoms, 7×7×7 k-mesh, spin-polarised): from 12 s (1 step) to 1.7 min (4 steps) on 16 vCPUs, summing to 8.6 min.", "r²SCAN+U single point with band energies, 3 runs (8 atoms, 7×7×7 k-mesh, spin-polarised): from 17 s (bands at 132 k-points) to 42 s (bands at 126 k-points) on 16 vCPUs, summing to 77 s.", "Together these used 2.6 vCPU-hours."]}}